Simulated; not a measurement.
{"formula": "ZrP2O7", "space_group": "P2_1/c", "property": "band gap", "method": {"name": "HSE06, without phonons or spin–orbit coupling, but for the values that name the coupling", "program": "dft"}, "notes": ["Coordinates of k are in the reciprocal axes of the conventional cell."], "values": {"band_gap_eV": 6.34, "gap_type": "indirect, but nearly direct", "valence_top_at": "zone-boundary point k = (0, 0.5, 0)", "conduction_bottom_at": "Γ", "least_direct_gap_eV": 6.36, "least_direct_gap_at": "Γ", "band_gap_with_spin_orbit_eV": 6.33}, "structure": {"cell": {"a": 5.395, "b": 12.937, "c": 10.161, "beta": 122.13}, "sites": [["Zr", "4e", 0.0988, 0.1486, 0.3401], ["P", "4e", 0.3179, 0.6891, 0.5688], ["P", "4e", 0.4273, 0.0268, 0.6947], ["O", "4e", 0.1191, 0.6757, 0.3952], ["O", "4e", 0.1762, 0.7467, 0.1359], ["O", "4e", 0.1801, 0.5252, 0.1986], ["O", "4e", 0.3203, 0.1144, 0.5779], ["O", "4e", 0.36, 0.5751, 0.6367], ["O", "4e", 0.3852, 0.0502, 0.3259], ["O", "4e", 0.3831, 0.2297, 0.8848]], "relaxed_in": "r²SCAN", "starting_structure": "a guess, made by putting other elements into another crystal's structure, and relaxing or resizing it with learned potentials"}, "ground_state": {"method": "r²SCAN", "program": "dft", "energy_above_hull_meV_per_atom": 0, "band_gap_eV": 5.15, "magnetic_order": "none"}, "notes_on_the_results": {"notes": ["At their nearest, the two edges' k-points lie 0.24 Å⁻¹ apart.", "The gap with spin–orbit coupling is HSE06's, less the 0.01 eV that the coupling takes from the gap in r²SCAN on this structure."], "on_the_method": {"known_error": "In our tests on 19 crystals other than halides to which it gave over 6 eV, HSE06 missed the measured gap, mostly an edge of absorption, by 0.65 eV on average, and was usually too narrow."}}, "run_times": {"this_property": ["HSE06 single point with band energies (40 atoms, 12 k-points, bands at 6 k-points): 27 s on 32 vCPUs (AMD EPYC).", "r²SCAN+SOC single point with band energies (40 atoms, 24 k-points, with a search for the band edges over many further k-points): 20 s on 16 vCPUs (AMD EPYC).", "Together these used 20 vCPU-minutes.", "Of these, the runs added for a study of the band edges with spin–orbit coupling (methods run: r²SCAN+SOC) used 5.3 vCPU-minutes.", "A calculation may also rest on runs that weren't added for it."]}}